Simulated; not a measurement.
{"formula": "ZrSi2", "space_group": "Cmcm", "property": "phonon-limited electrical resistivity", "method": {"name": "Harmonic phonons and their coupling to the electrons by linear response in r²SCAN, without spin–orbit coupling, and then the Boltzmann equation, whose result our own script scales to the converged plasma energy", "program": "dft", "known_error": "In our tests it gave 0.35 to 1.6 times the measured resistivities of 37 compounds, and typically 0.85 times."}, "notes": ["The mesh of phonons stands for a supercell 11 Å wide. The electrons' smearing of 0.4 eV, with which the phonons were calculated, can hide a weak charge-density wave.", "The resistivity that is given without an axis is the inverse of the conductivity's mean over directions, the mean free path is a mean too, and the plasma energy a root mean square.", "In our tests on 20 superconductors, λ in r²SCAN was typically 1.5 times the value inferred from experiment."], "values": {"resistivity_300K_microohm_cm": 17, "resistivity_by_axis_300K_microohm_cm": {"a": 15, "b": 35, "c": 12}, "resistivity_rise_300K_percent_per_K": 0.41, "resistivity_77K_microohm_cm": 1.4, "resistivity_of_8nm_wire_along_best_of_three_axes_300K_microohm_cm": 32, "current_weighted_mean_free_path_300K_nm": 15, "drude_lifetime_300K_fs": 21, "electronic_thermal_conductivity_by_wiedemann_franz_300K_W_per_m_K": 43, "plasma_energy_eV": 3.7, "plasma_energy_by_axis_eV": {"a": 4.0, "b": 2.7, "c": 4.3}, "root_mean_square_fermi_speed_1e6_m_per_s": 0.66, "states_of_both_spins_at_fermi_level_per_eV_per_atom": 0.21, "electron_phonon_coupling_lambda": 0.23, "transport_electron_phonon_coupling": 0.22, "phonon_energy_below_which_half_of_the_transport_coupling_lies_meV": 31, "phonon_energy_below_which_half_of_the_resistivity_at_77K_lies_meV": 22}, "measured": ["Measured: resistivity 35 μΩ cm (295 K).", "Measured: resistivity 35 μΩ cm."], "structure": {"cell": {"a": 3.687, "b": 14.87, "c": 3.666}, "sites": [["Zr", "4c", 0, 0.1059, 0.25], ["Si", "4c", 0, 0.4483, 0.25], ["Si", "4c", 0, 0.7497, 0.25]], "relaxed_in": "r²SCAN", "starting_structure": "a measured one from the Crystallography Open Database"}, "ground_state": {"method": "r²SCAN", "program": "dft", "energy_above_hull_meV_per_atom": 0, "magnetic_order": "none"}, "notes_on_the_results": {"notes": ["In μΩ cm, the resistivity is 1207 times the transport coupling, λ_tr, over the square of the plasma energy in eV, times 0.89 for how fully 300 K excites the phonons, and times 0.99 for the rest: the current favours the states that scatter least, and the bands change within kT of the Fermi level. The rise with temperature and the value at 77 K are by Ziman's formula, which at 77 K lay 10 to 80% above the full Boltzmann equation in our tests.", "The wire is a square one along c, the best of three directions at right angles, whose walls scatter every electron diffusely. Wires in other directions may differ: in our two tests on cubic metals, they gave up to 7% more in NiAl, and about twice as much in ReO₃.", "The mean free path isn't scaled to the converged plasma energy, and its convergence with the mesh for the Fermi surface wasn't checked. With an eighth of the points on the mesh for the Fermi surface, the resistivity comes out 4% higher, and changes by up to 6% along single directions, and the wire's differs by 11%. That is usually mostly the coarser mesh's own error, and no error bar. The full mesh's density of states is within 3% of the converged one. The phonons' own mesh wasn't refined. The phonons were calculated directly at only some of the wavevectors that would double the primitive cell, so an instability there could be missed. They are only interpolated at q = (0, 1, 0), q = (0, 1, 0.5), q = (0.5, 0.5, 0) and q = (0.5, 0.5, 0.5) in the reciprocal axes of the cell that is given."]}, "run_times": {"this_property": ["r²SCAN single point, 2 runs (6 atoms): 5 s (100 k-points) and 13 s (896 k-points) on 4 vCPUs (AMD EPYC).", "r²SCAN relaxation (6 atoms, 384 k-points, 5 steps): 12 s on 4 vCPUs (AMD EPYC).", "r²SCAN DFPT electron–phonon coupling with its ground state, Boltzmann resistivity and Eliashberg equations (6 atoms, 324 k-points, 12-point q-mesh, 6,144-point fine k- and q-mesh): 25 min on 16 vCPUs (AMD EPYC).", "Together these used 6.8 vCPU-hours."]}}